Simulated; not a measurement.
{"formula": "Ti2Ni", "space_group": "I4/mcm", "property": "relaxed structure and formation energy", "method": {"name": "r²SCAN", "program": "dft", "known_error": "On alloys and other crystals with few anions or none in our tests, it missed measured formation enthalpies by 0.05 eV per atom and volumes by 1.5% on average. Its competing phases and elements may have used any of our builds. Put on one zero, their energies agreed within 0.13 meV per atom in nine of ten, but about one magnetic run in fifty ended in another state."}, "notes": ["A learned potential took the relaxation's first steps, and DFT finished it. No distortion of lower symmetry was looked for, except any that an order of spins or orbitals brings, so the crystal may be unstable against one.", "The hull is built from a list of measured and predicted phases of these elements, in the same method. Most of those were relaxed by a learned potential and then loosely by DFT, which in a few left the potential's cell as it was.", "In our tests the cohesive energies of 22 transition metals missed by 0.4 eV per atom on average, and a compound carries its elements' errors in proportion.", "The states at the Fermi level are averaged over about 0.1 eV.", "The formation energy is relative to ω-Ti (lower in r²SCAN than its usual form) and ferromagnetic fcc Ni.", "r²SCAN can give a metal moments that are too large, or that the real one lacks, and can choose the wrong order."], "values": {"formation_energy_eV_per_atom": -0.27, "energy_above_hull_meV_per_atom": 10, "cohesive_energy_eV_per_atom": 4.94, "band_gap_eV": 0.0, "states_at_fermi_level_per_eV_per_atom": 0.97, "unenhanced_sommerfeld_coefficient_mJ_per_K2_per_mol_of_atoms": 2.3, "density_g_per_cm3": 5.72, "volume_Å3_per_atom": 14.94, "magnetic_order": "antiferromagnetic", "kind_of_order_is_decided_in_this_method": true, "net_moment_μB_per_formula_unit": 0.0, "dimensions_of_bonding": 3, "is_polar": false, "nearest_neighbours_Å": {"Ni–Ni": 2.48, "Ti–Ni": 2.57}, "neighbours": {"Ti": "4 Ni at 2.57 Å and 11 Ti at 2.76 to 3.19 Å", "Ni": "2 Ni at 2.48 Å and 8 Ti at 2.57 Å"}, "lowest_mixture_of_other_formulas": [{"formula": "Ti11Ni4", "space_group": "P4_2/mnm", "share_of_atoms": 0.714, "formation_energy_eV_per_atom": -0.219, "structure_is_from": "OQMD"}, {"formula": "TiNi", "space_group": "Cmcm", "share_of_atoms": 0.286, "formation_energy_eV_per_atom": -0.4, "structure_is_from": "the Materials Project"}], "energy_above_that_mixture_meV_per_atom": 0}, "measured": ["Measured on NiTi2 (cubic, Fd-3m): formation enthalpy -80.8 kJ/mol (298 K).", "Measured on NiTi2 (Fd-3m): formation enthalpy -20 kcal/mol (298 K).", "Measured on Ti2Ni (Fd-3m): volume 14.94 Å³/atom (diffraction).", "Measured on Ti2Ni (Fd-3m): volume 15.11 Å³/atom (diffraction)."], "structure": {"cell": {"a": 6.018, "c": 4.951}, "sites": [["Ti", "8h", 0.1621, 0.6621, 0], ["Ni", "4a", 0, 0, 0.25]], "relaxed_in": "r²SCAN", "before_relaxation": {"source": "a calculated one from the Alexandria database", "space_group": "I4/mcm", "cell": {"a": 6.041, "c": 4.908}, "sites": [["Ti", "8h", 0.1596, 0.6596, 0], ["Ni", "4a", 0, 0, 0.25]]}}, "notes_on_the_results": {"notes": ["The crystal lies 10 meV per atom above another structure of this formula, a measured one (COD 1527848) in space group Fd-3m. That structure has a formation energy of −0.280 eV per atom and 14.8 Å³ per atom, and is listed with 24 atoms in its primitive cell. On its own mesh of k-points, that structure's gap is zero in r²SCAN.", "The relaxed crystal is itself among the listed phases, one built by analogy."]}, "run_times": {"relaxation_and_ground_state": ["The learned potential PET-OMat, first guess at the structure, which DFT may not use (6 atoms): 12 s on 4 vCPUs (AMD EPYC).", "r²SCAN single point, 9 runs (6 atoms): from 9 s (8×8×8 k-mesh, light settings) to 66 s (8×8×8 k-mesh, spin-polarised, light settings) on 4 vCPUs (Intel Xeon), summing to 4.3 min.", "r²SCAN single point, 2 runs (12 atoms, 256 k-points, spin-polarised, light settings): 13 to 17 s each on 16 vCPUs (Intel Xeon).", "r²SCAN relaxation, 2 runs (6 atoms, 6 steps): 16 s (8×8×8 k-mesh) and 26 s (432 k-points) on 4 vCPUs (Intel Xeon).", "r²SCAN relaxation (6 atoms, 8×8×8 k-mesh, spin-polarised, 6 steps): 17 s on 16 vCPUs (Intel Xeon).", "r²SCAN single point with band energies (6 atoms, 10×10×10 k-mesh, bands at 367 k-points, spin-polarised): 26 s on 16 vCPUs (Intel Xeon).", "Together these used 40 vCPU-minutes."]}}